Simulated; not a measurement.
{"formula": "Sb3O4Cl", "space_group": "P2/c", "property": "lattice thermal conductivity", "of": {"temperature_K": 300}, "method": {"name": "the phonons' Boltzmann equation with three-phonon, four-phonon and isotope scattering, and wave-like tunnelling between branches, on forces from r²SCAN", "program": "The DFT code, phono3py 4.13 and FourPhonon 1.3, with our own scripts for the force constants", "known_error": "In our test of r²SCAN near 300 K on 7 crystals with such strongly damped phonons, it was typically a factor of 1.4 from the measured value, and mostly too low."}, "notes": ["The crystal is taken as perfectly ordered, and any mixing of its elements on one kind of site, as in a solid solution, would usually lower the conductivity, and greatly if their masses differ widely.", "The conductivity is a mean over directions, for the perfect lattice as it is at 0 K, whether or not that survives to this temperature.", "The force constants were fitted to the forces in 86 randomly displaced supercells, with Born charges found by perturbation theory with r²SCAN.", "The strongest bonds set the cubic forces' share, which says little of a loosely held atom.", "The carriers' medians are weighted by the heat that each mode carries, and that of the free path needn't be the product of the other two. These medians follow whichever modes still carry the heat, so more scattering can raise them.", "The carriers' speed along a direction is only its part that way, and the figures that name no direction are of the mean.", "Branches are counted from the lowest at each wavevector.", "The phonons' mesh has 495 wavevectors, and a listed mode's share of the heat is that of all its equivalent wavevectors together. The modes nearest Γ also stand for the longer waves that the mesh misses, so their shares, and those of the lowest frequencies, depend on the mesh. The four-phonon rates are sampled at random, so the lifetime and share of a mode that is scattered mostly that way can be far off.", "Tunnelling between branches is in the conductivity, and is left out of the shares of the heat and of the medians.", "An element's sites are numbered in the order in which the structure lists them.", "Wavevectors q are in the reciprocal axes of the conventional cell.", "The values leave out spin–orbit coupling.", "The remaining notes are on the crystal's structure and ground state.", "The gap in r²SCAN is typically 20 to 30% too narrow, by our tests."], "caution": "Some of these results are doubtful; see the notes after them.", "structure": {"cell": {"a": 9.817, "b": 5.32, "c": 5.643, "beta": 95.22}, "sites": [["Sb", "2e", 0, 0.1796, 0.25], ["Sb", "4g", 0.2931, 0.2939, 0.6995], ["O", "4g", 0.1162, 0.0847, 0.6032], ["O", "4g", 0.2099, 0.4736, 0.9544], ["Cl", "2f", 0.5, 0.2979, 0.25]], "relaxed_in": "r²SCAN", "starting_structure": "a calculated one from the Materials Project"}, "values": {"conductivity_W_per_m_K": 1.2, "conductivity_by_axis_W_per_m_K": {"a": 0.89, "b": 0.88, "c": 1.9}, "isotopically_pure_conductivity_W_per_m_K": 1.2, "conductivity_in_100_nm_grains_W_per_m_K": 1.1, "conductivity_by_axis_within_one_100_nm_grain_W_per_m_K": {"a": 0.79, "b": 0.73, "c": 1.8}, "frequency_below_which_heat_is_carried_in_100_nm_grains_cm-1": {"50%": 51, "90%": 340}, "percent_of_heat_by_the_lowest_three_branches_in_100_nm_grains": 51, "lattice_thermal_diffusivity_mm2_per_s": 0.66, "isochoric_heat_capacity_MJ_per_m3_K": 1.89, "heat_carriers": {"median_free_path_nm": 6.5, "median_speed_km_per_s": 1.8, "median_lifetime_ps": 4.1, "percent_of_heat_capacity_that_carries_half_the_heat": 1.8}, "heat_carriers_along_the_best_direction": {"median_speed_km_per_s": 1.6, "median_lifetime_ps": 2.3, "percent_of_heat_capacity_that_carries_half_the_heat": 2.6}, "heat_carriers_along_the_worst_direction": {"median_speed_km_per_s": 1.3, "median_lifetime_ps": 7.2, "percent_of_heat_capacity_that_carries_half_the_heat": 0.37}, "frequency_below_which_heat_is_carried_cm-1": {"50%": 43, "90%": 287}, "percent_of_heat_by_frequency_cm-1": {"0 to 100": 71, "100 to 200": 10, "200 to 300": 10, "300 to 400": 2, "400 to 500": 1, "500 to 600": 1, "600 to 700": 4, "over 700": 2}, "percent_of_heat_by_branch": {"1": 19, "2": 20, "3": 18, "4": 4, "5": 3, "6": 2, "7 to 48": 34}, "modes_that_carry_the_most_heat": [{"branch": 3, "at": "q = (0, 1/11, 0)", "equivalent_wavevectors": 2, "frequency_cm-1": 18, "speed_km_per_s": 3.1, "lifetime_ps": 32, "percent_of_heat": 3.0}, {"branch": 3, "at": "q = (0, 0, 1/9)", "equivalent_wavevectors": 2, "frequency_cm-1": 27, "speed_km_per_s": 3.8, "lifetime_ps": 16, "percent_of_heat": 2.6}, {"branch": 1, "at": "q = (0, 1/11, 0)", "equivalent_wavevectors": 2, "frequency_cm-1": 8, "speed_km_per_s": 1.4, "lifetime_ps": 90, "percent_of_heat": 1.8}, {"branch": 2, "at": "q = (0, 1/11, 1/9)", "equivalent_wavevectors": 4, "frequency_cm-1": 19, "speed_km_per_s": 2.1, "lifetime_ps": 22, "percent_of_heat": 1.8}, {"branch": 2, "at": "q = (1/5, 0, 0)", "equivalent_wavevectors": 2, "frequency_cm-1": 13, "speed_km_per_s": 1.8, "lifetime_ps": 42, "percent_of_heat": 1.7}, {"branch": 3, "at": "q = (0, 1/11, 1/9)", "equivalent_wavevectors": 4, "frequency_cm-1": 30, "speed_km_per_s": 3.3, "lifetime_ps": 8.4, "percent_of_heat": 1.7}, {"branch": 2, "at": "q = (1/5, 1/11, 0)", "equivalent_wavevectors": 4, "frequency_cm-1": 17, "speed_km_per_s": 1.9, "lifetime_ps": 22, "percent_of_heat": 1.5}, {"branch": 2, "at": "q = (0, 0, 1/9)", "equivalent_wavevectors": 2, "frequency_cm-1": 13, "speed_km_per_s": 1.9, "lifetime_ps": 35, "percent_of_heat": 1.5}], "heat_capacity_weighted_anharmonic_linewidth_percent_of_frequency": 5.6, "cubic_forces_at_classical_thermal_displacements_percent_of_harmonic": 16, "four_phonon_percent_of_heat_carrying_phonons_scattering": 16, "tunnelling_percent_of_conductivity": 25}, "ground_state": {"method": "r²SCAN", "program": "dft", "energy_above_hull_meV_per_atom": 4, "magnetic_order": "none"}, "notes_on_the_results": {"notes": ["The conductivity would be 16% higher without four-phonon scattering, and 1% lower in the relaxation-time approximation.", "Our own correction for the longest sound waves, which phono3py's mesh samples poorly, gives 8% of the conductivity.", "The grains' walls are taken to scatter every phonon. The conductivity in grains includes 0.31 W/(m K) of tunnelling, which was calculated again with the walls' scattering added to the modes' widths. The values by axis within one grain include tunnelling.", "Tunnelling isn't calculated again for the mean values without four-phonon scattering and with one isotope of each element, but is held at 0.31 W/(m K).", "By the fitted force constants, the lowest optical mode at Γ is 42 cm⁻¹, with 57% of its kinetic energy on Sb (46% on Sb1 and 11% on Sb2), 23% on Cl and 20% on O (19% on O2); and the lowest mode of the waves that double the cell, at q = (1/2, 0, 0), is 24 cm⁻¹, moving the atoms mostly along b, with 84% of its kinetic energy on Sb (53% on Sb2 and 31% on Sb1) and 15% on O. Under 40 cm⁻¹ the fit can be off by tens of cm⁻¹, and can hide a weak instability. A mode can be low because its atoms are heavy, so these shares needn't show which atom is held most loosely.", "At 300 K its phonons are strongly damped. Heat then also shifts their frequencies, which is left out, and can change the value by a third or more.", "In its harmonic spectrum, by frozen waves, a mode at Γ or on the zone's boundary is too soft, beside the calculation's noise, to be sure of its frequency or that it's real."]}, "run_times": {"this_property": ["Drawing of randomly displaced supercells: 2 s on 4 vCPUs (AMD EPYC).", "r²SCAN single point, 32 runs: from 15 s (80 atoms, 1 k-point) to 30 s (80 atoms, 2 k-points) on 4 vCPUs (AMD EPYC), summing to 11 min.", "r²SCAN single point, 58 runs: from 7 s (64 atoms, 4 k-points) to 19 s (80 atoms, 6 k-points) on 16 vCPUs (AMD EPYC), summing to 12 min.", "r²SCAN DFPT permittivity and Born charges with their ground state (16 atoms, 36 k-points, further k-points of its own for the field's response): 27 s on 16 vCPUs (AMD EPYC).", "phono3py and FourPhonon, phonon Boltzmann transport with three-phonon scattering and randomly sampled four-phonon processes, after a fit of force constants to given forces (16 atoms, 495 three-phonon q-points): 6.6 min on 16 vCPUs (AMD EPYC).", "Together these used 5.8 vCPU-hours."]}}